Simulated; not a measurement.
{"formula": "Li3Tl3CdCl8", "space_group": "R-3m", "property": "band gap", "method": {"name": "HSE06, without phonons or spin–orbit coupling, but for the values that name the coupling", "program": "dft", "known_error": "In our tests on 150 semiconductors to which it gave 1 to 4 eV, HSE06 missed the measured gap by 0.3 eV on average, and was up to about 1 eV too narrow in ionic ones."}, "notes": ["The change that spin–orbit coupling makes to the gap is from HSE06 made self-consistent with it.", "In our tests on five halides of Tl or Pb, HSE06's gap with the coupling was 0.4 to 1.0 eV narrower than the measured one.", "Coordinates of k are in the reciprocal axes of the conventional cell."], "values": {"band_gap_eV": 2.93, "gap_type": "indirect", "valence_top_at": "zone-boundary point k = (0, 0, 1.5)", "conduction_bottom_at": "Γ", "least_direct_gap_eV": 3.56, "least_direct_gap_at": "zone-boundary point k = (0, 0, 1.5)", "band_gap_with_spin_orbit_eV": 2.79, "least_direct_gap_with_spin_orbit_eV": 3.39}, "structure": {"cell": {"a": 7.584, "c": 22.002}, "sites": [["Li", "9d", 0.5, 0, 0.5], ["Tl", "9e", 0.5, 0, 0], ["Cd", "3b", 0, 0, 0.5], ["Cl", "6c", 0, 0, 0.2297], ["Cl", "18h", 0.1641, 0.8359, 0.102]], "relaxed_in": "r²SCAN+rVV10", "starting_structure": "a calculated one from the Alexandria database"}, "ground_state": {"method": "r²SCAN+rVV10", "program": "dft", "energy_above_hull_meV_per_atom": 52, "band_gap_eV": 2.41, "band_gap_with_spin_orbit_eV": 2.27, "magnetic_order": "none"}, "run_times": {"this_property": ["HSE06 single point with band energies, 2 runs (15 atoms): 16 s (16 k-points, bands at 1 k-point) and 25 s (25 k-points, bands at 3 k-points) on 16 vCPUs (Intel Xeon).", "HSE06+SOC single point with band energies (15 atoms, 16 k-points, bands at 1 k-point): 35 s on 32 vCPUs (AMD EPYC).", "Together these used 30 vCPU-minutes."]}}